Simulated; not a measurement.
{"formula": "LiCeEuSe3", "space_group": "Cmcm", "property": "orbital make-up of the electronic states", "method": {"name": "r²SCAN+rVV10, with Löwdin's projections of the states", "program": "our DFT code", "known_error": "In our tests on 61 crystals, our DFT code and VASP agreed within 0.05 eV on a centre and 1 point on a share nine times in ten, but another choice of orbitals often changes a share by 10 to 60% of itself, and typically moves a centre by 0.1 eV, or by 0.3 for an early metal's d and 0.7 for a metal's p."}, "notes": ["Our DFT code projects the states on free atoms' orbitals, made orthogonal by Löwdin's method, and our own script averages over energy, so counts and shares are approximate.", "A shell's centre is the mean energy of the middle 80% of its filled states, over all its element's atoms, and its marks are the means around their 10% and 90% points. Its count includes its share of the bonds, so a formally empty shell has one too.", "The shares of the highest filled and the lowest empty state are means over any states that are degenerate with them. Those within 0.3 eV can differ, since a flatter band nearby can outweigh that state.", "The rest of the states lies in shells that aren't named, such as most elements' outer s, or in no orbital, as between the atoms. Most metals' empty p shells aren't projected on, so their neighbours' counts and shares take in part of that weight.", "The d shells of Ce and Eu are wide enough to take in part of the neighbours' states, so their weight in the filled states can be too high.", "The remaining notes are on the crystal's structure and ground state.", "r²SCAN leaves the 4f electron of trivalent Ce at the Fermi level, which can make an insulator a metal. A partly filled 4f shell has several states in r²SCAN, and a calculation can end in one that is up to 0.1 eV per atom above the lowest. r²SCAN can make the volume of a compound of divalent Eu 5% too small.", "r²SCAN puts europium's filled 4f states too high, so the real gap may be much wider than r²SCAN's.", "r²SCAN+rVV10 can choose the wrong magnetic order, or give one to a crystal that really has none."], "caution": "The crystal's structure or ground state is in some doubt; see the notes after the results.", "structure": {"cell": {"a": 4.2, "b": 13.302, "c": 11.082}, "sites": [["Li", "4c", 0, 0.4778, 0.25], ["Ce", "4a", 0, 0, 0], ["Eu", "4c", 0, 0.7536, 0.25], ["Se", "4c", 0, 0.0848, 0.25], ["Se", "8f", 0, 0.3574, 0.0771]], "relaxed_in": "r²SCAN+rVV10", "starting_structure": "a calculated one from the Open Quantum Materials Database"}, "values": {"filled_shells": {"Ce 5d": {"electrons_per_atom": 1.8, "centre_eV": null, "lower_mark_eV": null, "upper_mark_eV": -2.5}, "Ce 4f": {"electrons_per_atom": 1.3, "centre_eV": -0.52, "lower_mark_eV": -2.6, "upper_mark_eV": -0.3}, "Eu 5d": {"electrons_per_atom": 1.3, "centre_eV": null, "lower_mark_eV": null, "upper_mark_eV": -2.5}, "Eu 4f": {"electrons_per_atom": 6.9, "centre_eV": -0.06, "lower_mark_eV": -0.1, "upper_mark_eV": 0.0}, "Se 4p": {"electrons_per_atom": 4.7, "centre_eV": -3.28, "lower_mark_eV": -4.4, "upper_mark_eV": -2.3}}, "shares_within_0.3_eV_of_the_valence_band_top_percent": {"Eu 4f": 92, "Ce 4f": 6, "Ce 5d": 1, "Se 4p": 1}, "shares_within_0.3_eV_of_the_conduction_band_bottom_percent": {"Ce 5d": 34, "Eu 5d": 25, "Eu 4f": 19, "Ce 4f": 13, "Se 4p": 5, "the rest": 4}, "shares_of_the_highest_filled_state_percent": {"Eu 4f": 95, "Se 4p": 2, "Ce 4f": 1}, "shares_of_the_lowest_empty_state_percent": {"Eu 4f": 55, "Ce 5d": 20, "Eu 5d": 17, "Se 4p": 6, "the rest": 2}, "other_spins_edge_below_the_valence_band_top_eV": 1.84, "other_spins_edge_above_the_conduction_band_bottom_eV": 0.19, "top_and_bottom_have_opposite_spins": false}, "ground_state": {"method": "r²SCAN+rVV10", "program": "our DFT code", "energy_above_hull_meV_per_atom": 60, "magnetic_order": "ferromagnetic", "kind_of_order_is_decided_in_this_method": false}, "notes_on_the_results": {"notes": ["Part of Ce 5d lies far down, among the s bands, which pull its lower mark down to −11.6 eV, and can pull its centre too, which comes out at −4.22 eV, so neither is given as a value.", "Part of Eu 5d lies far down, among the s bands, which pull its lower mark down to −13.2 eV, and can pull its centre too, which comes out at −4.77 eV, so neither is given as a value.", "Energies are from the valence-band top, and states are counted down to −12 eV, or −17 for Ce 5d, Eu 5d and Se 4p. A shell may have gaps between its marks, so its centre is a mean and needn't be a level. Weight in a distant band can pull a mark far out, and the centre too.", "These states are calculated without spin–orbit coupling, which would split Ce 4f, Eu 4f and Se 4p.", "The remaining notes are on the crystal's structure and ground state.", "The magnetic order is undecided, since the states that were compared may fill their orbitals differently."]}, "run_times": {"this_property": ["Our DFT code, r²SCAN+rVV10 single point with density of states (12 atoms, 288 k-points, 1,620-point k-mesh for the density of states, spin-polarised): 10 min on 16 vCPUs (Intel Xeon)."]}}